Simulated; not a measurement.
{"formula": "Y2RhSi3", "space_group": "Fmmm", "property": "plasma frequency and Fermi velocity", "method": {"name": "r²SCAN", "program": "The DFT code and BoltzTraP2 26.3.1", "known_error": "In our tests on 28 metals, its plasma frequencies missed the measured ones by 13% in the median and were mostly too high, most of all in the magnets Fe and FeSn, at 1.7 and 2.6 times the measured."}, "notes": ["BoltzTraP2 interpolated the bands from 3154 irreducible k-points. The sums over the Fermi surface are at 300 K, without spin–orbit coupling. The plasma frequency is Drude's, unscreened. All electrons are taken to have one mean free path λ, which isn't calculated. Correlations that make electrons heavier are left out."], "caution": "The crystal's structure or ground state is in some doubt; see the notes after the results.", "values": {"plasma_frequency_eV": 2.2, "rms_fermi_velocity_1e5_m_per_s": 4.05, "resistivity_times_mean_free_path_1e-16_ohm_m2": 43.5, "lowest_plasma_frequency_eV": 2.01, "highest_plasma_frequency_eV": 2.53, "resistivity_times_mean_free_path_along_best_axis_1e-16_ohm_m2": 33.0, "resistivity_times_mean_free_path_along_worst_axis_1e-16_ohm_m2": 53.8}, "structure": {"cell": {"a": 8.105, "b": 8.123, "c": 14.05}, "sites": [["Y", "8f", 0.25, 0.25, 0.25], ["Y", "8g", 0.2494, 0, 0], ["Rh", "8i", 0, 0, 0.3336], ["Si", "8i", 0, 0, 0.1672], ["Si", "16m", 0, 0.2486, 0.4162]], "relaxed_in": "r²SCAN", "starting_structure": "a calculated one from the Alexandria database"}, "ground_state": {"method": "r²SCAN", "program": "dft", "energy_above_hull_meV_per_atom": 5, "magnetic_order": "none"}, "notes_on_the_results": {"notes": ["The plasma frequency is 2.53 eV along b, 2.01 along a and 2.01 along c, with a root mean square of 2.20. On their own k-mesh, these sums have 0.22 states per eV and atom at the Fermi level.", "The resistivity times λ is 33.0 × 10⁻¹⁶ Ω m² along b, 49.7 along c and 53.8 along a, with a harmonic mean of 43.5.", "The remaining notes are on the crystal's structure and ground state.", "The crystal lies 5 meV per atom above another structure of this formula, one from the Materials Project in space group P6_3/mmc."]}, "run_times": {"this_property": ["r²SCAN single point with band energies, 10 runs (12 atoms, 180 k-points): from 8 s (bands at 71 k-points) to 68 s (bands at 1,577 k-points) on 16 vCPUs, summing to 3.6 min.", "BoltzTraP2, band interpolation and Boltzmann transport, 5 runs (12 atoms, 6 bands): from 3 s (71 irreducible k-points) to 70 s (3,154 irreducible k-points) on 4 vCPUs (AMD EPYC), summing to 88 s.", "Together these used 63 vCPU-minutes."]}}